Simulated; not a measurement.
{"formula": "Sb2TeSe2", "space_group": "R3m", "property": "piezoelectric response", "method": {"name": "r²SCAN+rVV10, from the Berry phases and stresses of strained cells, the Born charges and the vibrations at Γ, at 0 K, with the response to a field in r²SCAN", "program": "dft", "known_error": "In our tests of r²SCAN on three crystals like wurtzite, d₃₃ was 2 to 20% from the measured one, and a soft crystal's coefficients, or those whose electrons' and atoms' parts largely cancel, can be much further off."}, "notes": ["The coefficients are the independent ones of one domain, in Voigt's notation, with x along a and y in the plane of a and b. e is for a held strain, and d for a free crystal.", "The remaining notes are on the crystal's structure and ground state.", "The ground state's two gaps alone don't show whether spin–orbit coupling has inverted the bands.", "Without spin–orbit coupling, a narrow gap in r²SCAN+rVV10 of a compound of Sb, Te, Hg or Tl can be too wide as well as too narrow.", "With spin–orbit coupling a gap in r²SCAN+rVV10 is usually too narrow, unless the bands are inverted, so it needn't be nearer the real one than the gap without."], "caution": "Some of these results are doubtful; see the notes after them.", "values": {"largest_longitudinal_e_C_per_m2": 1.35, "largest_longitudinal_d_pC_per_N": 36.6, "largest_shear_d_pC_per_N": 70.5, "size_of_hydrostatic_d_pC_per_N": 13.9, "largest_longitudinal_g_mV_m_per_N": 90.8, "largest_thickness_coupling_k2_percent": 4.6, "largest_shear_thickness_coupling_k2_percent": 3.1, "largest_clamped_film_e31f_C_per_m2": 1.95, "largest_harvesting_figure_GPa": 2.3, "e_C_per_m2": {"e15": -0.31, "e22": 1.28, "e31": -0.14, "e33": -0.56}, "d_pC_per_N": {"d15": -45.2, "d22": 27.1, "d31": 1.7, "d33": -17.4}, "elastic_constants_GPa": {"C11": 86.9, "C12": 24.4, "C13": 19.2, "C33": 36.0, "C44": 17.6, "C14": -9.1}}, "structure": {"cell": {"a": 4.116, "c": 29.681}, "sites": [["Sb", "3a", 0, 0, 0], ["Sb", "3a", 0, 0, 0.2097], ["Te", "3a", 0, 0, 0.3928], ["Se", "3a", 0, 0, 0.6041], ["Se", "3a", 0, 0, 0.8258]], "relaxed_in": "r²SCAN+rVV10", "starting_structure": "a calculated one from the Materials Project"}, "ground_state": {"method": "r²SCAN+rVV10", "program": "dft", "energy_above_hull_meV_per_atom": 9, "magnetic_order": "none"}, "notes_on_the_results": {"notes": ["The longitudinal e is largest in size along (x, y, z) = (0.00, −0.98, 0.20), at −1.35 C/m². Of that, −0.25 comes from the electrons with the atoms held, and −1.10 from the atoms' shifts, to which the vibration at 68 cm⁻¹ (54% Se and 45% Sb, by kinetic energy) gives −0.74.", "A plate's most nearly longitudinal thickness vibration has a coupling k² of up to 4.6%, with the plate's normal along c. Along it, the static permittivity with the cell held is 20.6, and the stiffness against stretching is 36 GPa. A shear thickness vibration's k² is up to 3.1%, with the normal along a.", "In a film that its substrate holds in the plane, the transverse coefficient e₃₁,f, which is the charge on its faces for a stretch in the plane, is up to 1.95 C/m² in size, with the film's normal along (x, y, z) = (0.00, 1.00, 0.00). The harvesting figure e₃₁,f²/ε is up to 2.3 GPa, with the normal along (x, y, z) = (0.00, −1.00, 0.01), where the film's relative permittivity is 185.", "In size, the largest longitudinal d is 36.6 pC/N, along (x, y, z) = (0.00, −0.91, 0.41). The largest voltage coefficient g of a plate with electrodes on its faces, which is d over the free crystal's permittivity, both along its normal, is 90.8 mV m/N, along c. The largest shear coefficient of any cut is 70.5 pC/N in size, with the field along a, and the shear in a plane that contains the field. The hydrostatic coefficient, which is the polarisation that an equal pressure on all sides gives, is 13.9 pC/N in size. For a field along the polar axis, in whichever sense gives the larger result, the least of the three principal strain coefficients is −1.7 pC/N.", "Spin–orbit coupling more than halves the gap in r²SCAN+rVV10, so these values, which leave it out, may be far off.", "The remaining notes are on the crystal's structure and ground state.", "Learned potentials relaxed some other structures of this formula and put them higher, and DFT didn't calculate them, so one may still be lower."]}, "run_times": {"this_property": ["r²SCAN+rVV10 finite-difference Γ-point phonons with their ground state (5 atoms, 338 k-points): 3.0 min on 16 vCPUs (Intel Xeon).", "r²SCAN DFPT permittivity and Born charges with their ground state (5 atoms, 338 k-points, 2,704-point k-mesh for the field's response in a reduced basis): 11 min on 16 vCPUs (AMD EPYC).", "r²SCAN+rVV10 single point with Berry-phase polarisation (5 atoms, 11×11×11 k-mesh): 2.8 min on 4 vCPUs (Intel Xeon).", "r²SCAN+rVV10 single point with Berry-phase polarisation, 4 runs (5 atoms, 11×11×11 k-mesh): 37 s to 1.7 min each on 16 vCPUs, summing to 5.1 min.", "Together these used 5.2 vCPU-hours."]}}